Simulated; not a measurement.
{"formula": "LaCoH4", "space_group": "Cmcm", "property": "band gap", "method": {"name": "HSE06, without phonons or spin–orbit coupling", "program": "dft", "known_error": "In our tests on 44 magnetic insulators of 3d metals, HSE06 missed the measured gap, mostly an edge of absorption, by 0.7 eV on average, and was usually too wide."}, "notes": ["Whether the gap is direct is judged in the zone of the magnetic cell, which is twice as large as the crystal's primitive cell and folds its bands.", "HSE06 can open a false gap in a magnetic chalcogenide, pnictide or intermetallic compound of V, Cr, Fe, Co or Ni that is really a metal, or make a real gap far too wide: in one of our tests three times the measured one.", "The remaining notes are on the crystal's structure and ground state.", "r²SCAN can choose the wrong magnetic order, or give one to a crystal that really has none."], "caution": "The crystal's structure or ground state is in some doubt; see the notes after the results.", "values": {"band_gap_eV": 1.42, "gap_type": "indirect", "least_direct_gap_eV": 1.67}, "structure": {"cell": {"a": 3.796, "b": 12.113, "c": 5.003}, "sites": [["La", "4c", 0, 0.3683, 0.25], ["Co", "4c", 0, 0.0934, 0.25], ["H", "4a", 0, 0, 0], ["H", "4c", 0, 0.5888, 0.25], ["H", "8f", 0, 0.1899, 0.0145]], "relaxed_in": "r²SCAN", "starting_structure": "a calculated one from the Alexandria database"}, "ground_state": {"method": "r²SCAN", "program": "dft", "energy_above_hull_meV_per_atom": 0, "band_gap_eV": 0.72, "magnetic_order": "antiferromagnetic"}, "notes_on_the_results": {"notes": ["The remaining notes are on the crystal's structure and ground state.", "In its magnetic order, a distortion strains the crystal by up to 0.4% and shifts atoms by up to 0.01 Å, which is averaged out in the structure that is given."]}, "run_times": {"this_property": ["HSE06 single point with band energies (24 atoms, 36 k-points, bands at 8 k-points, spin-polarised): 38 s on 16 vCPUs (Intel Xeon)."]}}